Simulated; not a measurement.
{"formula": "Ca7ZrN6", "space_group": "Ibam", "property": "Bader charges", "method": {"name": "r²SCAN, with Bader's analysis of the density", "program": "our DFT code", "known_error": "In our tests on over 100 crystals, our DFT code's and VASP's mean charges of an element differed by 0.01 e in the median, and by about 0.3 e at most, in perchlorates, where our DFT code's match a calculation with all the electrons."}, "notes": ["Sites are numbered by element in the order of the structure's list, and are given only where an element's atoms differ by 0.05 e or more.", "A Bader charge is not an oxidation state: in a salt it's usually smaller, and in an alloy it also counts how the atoms share the space.", "Our own script averages the atoms' charges, and gives any maximum of the density on a bond between two like atoms of a non-metal or metalloid to those atoms.", "The remaining notes are on the crystal's structure and ground state.", "The gap in r²SCAN is typically 20 to 30% too narrow, by our tests."], "structure": {"cell": {"a": 6.361, "b": 11.737, "c": 12.959}, "sites": [["Ca", "4a", 0, 0, 0.25], ["Ca", "8j", 0.2173, 0.0431, 0], ["Ca", "16k", 0.1125, 0.2724, 0.1217], ["Zr", "4b", 0.5, 0, 0.25], ["N", "8j", 0.1218, 0.8433, 0], ["N", "16k", 0.2003, 0.3914, 0.3286]], "relaxed_in": "r²SCAN", "starting_structure": "a calculated one from the Materials Project"}, "values": {"mean_charges_e": {"Ca": 1.41, "Zr": 2.08, "N": -1.99}, "charges_of_unlike_sites_e": {"Ca1": 1.45, "Ca2": 1.4, "Ca3": 1.41, "N1": -2.04, "N2": -1.97}, "mean_basin_volumes_Å3": {"Ca": 14.0, "Zr": 13.0, "N": 21.9}}, "ground_state": {"method": "r²SCAN", "program": "our DFT code", "energy_above_hull_meV_per_atom": 58, "magnetic_order": "none"}, "run_times": {"this_property": ["Our DFT code, r²SCAN single point with Bader charges (28 atoms, 96 k-points): 13 s on 16 vCPUs (AMD EPYC)."]}}